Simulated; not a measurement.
{"formula": "Sr2PtAl7", "space_group": "P-4m2", "property": "optical response and colour of a metal", "method": {"name": "r²SCAN", "program": "dft", "known_error": "In our tests on 21 metals, its reflectance near 633 nm missed the measured one by 4 percentage points in the median, but by 19 to 28 in copper, TiN and AuAl₂, and in an earlier test by 38 in VN."}, "notes": ["The spectrum is that of independent particles, without local fields or spin–orbit coupling. The free electrons' damping isn't calculated, but taken as 0.1 eV. The transitions between bands are smeared by 0.1 eV, and their lifetimes, which would smooth peaks and dips, are left out.", "A reflectance is a flat surface's at normal incidence, and the colour is that of its mirror reflection in daylight. They and ε are means over polarisations. The film is free-standing and has that mean ε, and the sunlight is AM1.5G. The sphere is far smaller than the wavelength, and a value for a range is a mean over photon energy.", "The lowest plasmon is taken as the first energy at which ε₁ rises through zero with an ε₂ under 2, or under 5 if that zero is sharp. The strongest peak of energy loss can lie far higher. Over 8 eV ε₁ often grazes zero, so the plasmon can be many eV wide, and another zero could have counted. Its energy hasn't been tested against measurement."], "values": {"unscreened_plasma_energy_of_free_electrons_eV": 4.41, "least_unscreened_plasma_energy_over_polarisations_eV": 2.72, "polarisation_of_plasmon_and_onset": "across c", "lowest_plasmon_eV": 13.26, "interband_onset_eV": null, "reflectance_percent": {"450 nm": 59, "550 nm": 60, "633 nm": 61, "650 nm": 60}, "permittivity_at_633_nm": {"ε1": -0.98, "ε2": 30}, "interband_ε2": {"0.5 eV": 38, "0.75 eV": 36, "1 eV": 25, "1.25 eV": 19, "1.5 eV": 23, "2 eV": 28, "3 eV": 15, "5 eV": 4.7}, "plasmonic_quality_−ε1/ε2_at_633_nm": 0.03, "colour_CIELAB": {"L*": 82, "a*": 1, "b*": 0, "C*": 1}, "sunlight_absorbed_by_an_opaque_piece_percent": 40, "daylight_through_a_10_nm_film_percent": 18, "width_of_hyperbolic_range_eV": 0.0, "absorption_of_a_small_sphere_in_water_um2_per_um3": {"400 to 700 nm": 13, "700 to 1350 nm": 5.3}, "mean_interband_ε2_from_800_to_2500_nm": 27}, "structure": {"cell": {"a": 4.317, "c": 11.376}, "sites": [["Sr", "2g", 0, 0.5, 0.2441], ["Pt", "1a", 0, 0, 0], ["Al", "1b", 0.5, 0.5, 0], ["Al", "1c", 0.5, 0.5, 0.5], ["Al", "1d", 0, 0, 0.5], ["Al", "2g", 0, 0.5, 0.64], ["Al", "2g", 0, 0.5, 0.8755]], "relaxed_in": "r²SCAN", "starting_structure": "a calculated one from the Alexandria database"}, "ground_state": {"method": "r²SCAN", "program": "dft", "energy_above_hull_meV_per_atom": 87, "magnetic_order": "none"}, "notes_on_the_results": {"notes": ["The free electrons' plasma energy is 4.41 eV (5.0 across c and 2.7 along c). The plasmon is given for light polarised across c, where the crystal conducts best. That polarisation's ε₁ first rises through zero at 1.34 eV, but with an ε₂ of 17 that is too damped to count as a plasmon. The lowest zero that is sharp, or has little loss, is the plasmon at 13.26 eV.", "Up to 8 eV, the mean ε₂ of the transitions between bands has a local peak of 30 at 1.9 eV. For light polarised across c, the ε₂ of the transitions between bands is already over 1 at 0.3 eV, the lowest energy that is looked at, so no onset is given. A clear window, in which it stays under 1 just above the plasmon, is looked for only where the plasmon lies under 5 eV.", "The absorption of a small sphere of it in water has no strong, clear peak between 0.5 and 5 eV, but rises to 107 μm² per μm³ by 5 eV. The sphere's plasmon needs ε₁ near −3.5 and a small ε₂.", "From 0.59 eV to 1.34 eV, ε₁ is negative for one polarisation and positive for another, and that is the widest of several such stretches. But to count as hyperbolic it has to be larger in size than ε₂ in both, and no such range is 0.05 eV wide. Within that stretch it comes nearest at 1.14 eV, where ε is −11 + 18i across c and 14 + 22i along c."]}, "run_times": {"this_property": ["r²SCAN single point with independent-particle optics (10 atoms, 294 k-points, 147-point k-mesh for the optics, 107 bands, k·p interpolation between the k-points): 65 s on 4 vCPUs (Intel Xeon)."]}}